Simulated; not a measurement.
{"formula": "CsKIBr", "space_group": "R3m", "property": "relaxed structure and formation energy", "method": {"name": "r²SCAN+rVV10", "program": "dft"}, "notes": ["A learned potential took the relaxation's first steps, and DFT finished it. No distortion of lower symmetry was looked for, except any that an order of spins or orbitals brings, so the crystal may be unstable against one.", "The values with spin–orbit coupling rest on a further run, with no atom moved. All the others leave it out.", "The hull is built from a list of measured and predicted phases of these elements, in the same method. Most of those were relaxed by a learned potential and then loosely by DFT, which in a few left the potential's cell as it was.", "The formation energy is relative to bcc Cs, bcc K, solid I₂ and solid Br₂.", "Our list of phases has no other structure of this formula, so none was compared.", "The gap of a halide in r²SCAN+rVV10 is typically 25 to 35% too narrow, by our tests.", "With spin–orbit coupling a gap in r²SCAN+rVV10 is usually too narrow, so it needn't be nearer the real one than the gap without."], "structure": {"cell": {"a": 4.981, "c": 24.999}, "sites": [["Cs", "3a", 0, 0, 0], ["K", "3a", 0, 0, 0.4885], ["I", "3a", 0, 0, 0.235], ["Br", "3a", 0, 0, 0.7531]], "relaxed_in": "r²SCAN+rVV10", "before_relaxation": {"source": "a calculated one from the Alexandria database", "space_group": "R3m", "cell": {"a": 5.091, "c": 25.633}, "sites": [["Cs", "3a", 0, 0, 0], ["K", "3a", 0, 0, 0.4889], ["I", "3a", 0, 0, 0.2361], ["Br", "3a", 0, 0, 0.752]]}}, "values": {"formation_energy_eV_per_atom": -1.85, "energy_above_hull_meV_per_atom": 41, "cohesive_energy_eV_per_atom": 3.01, "band_gap_eV": 4.35, "gap_is_direct": true, "least_direct_gap_eV": 4.35, "density_g_per_cm3": 3.51, "volume_Å3_per_atom": 44.77, "magnetic_order": "none", "formation_energy_with_spin_orbit_eV_per_atom": -1.842, "band_gap_with_spin_orbit_eV": 4.05, "least_direct_gap_with_spin_orbit_eV": 4.05, "dimensions_of_bonding": 3, "is_polar": true, "nearest_neighbours_Å": {"K–Br": 3.35, "K–I": 3.5, "Cs–Br": 3.6}, "neighbours": {"Cs": "3 Br at 3.60 Å and 3 I at 3.78 Å [CsBr₃I₃ octahedron, angles 82 to 95°]", "K": "3 Br at 3.35 Å and 3 I at 3.50 Å [KBr₃I₃ octahedron, angles 87 to 96°]", "I": "3 K at 3.50 Å and 3 Cs at 3.78 Å", "Br": "3 K at 3.35 Å and 3 Cs at 3.60 Å"}, "lowest_mixture_of_other_formulas": [{"formula": "KBr", "space_group": "Fm-3m", "share_of_atoms": 0.5, "formation_energy_eV_per_atom": -1.979, "structure_is_from": "the Materials Project"}, {"formula": "CsI", "space_group": "Pm-3m", "share_of_atoms": 0.5, "formation_energy_eV_per_atom": -1.802, "structure_is_from": "the Materials Project"}], "energy_above_that_mixture_meV_per_atom": 41}, "notes_on_the_results": {"notes": ["No moments survive from a start with parallel spins.", "The band gap is direct, at Γ."], "on_the_method": {"known_error": "On compounds with a large volume per atom in our tests, it missed measured formation enthalpies by 0.06 eV per atom and volumes by 1.7% on average. Its competing phases and elements may have used any of our builds. Put on one zero, their energies agreed within 0.13 meV per atom in nine of ten, but about one magnetic run in fifty ended in another state."}}, "run_times": {"relaxation_and_ground_state": ["The learned potential PET-MAD, first guess at the structure, which DFT may not use (4 atoms): 13 s on 4 vCPUs (Intel Xeon).", "r²SCAN+rVV10 single point, 2 runs (4 atoms): 5 s (32 k-points) and 15 s (49 k-points, spin-polarised) on 4 vCPUs (Intel Xeon).", "r²SCAN+rVV10 relaxation, 2 runs (4 atoms): 11 s (49 k-points, 5 steps) and 11 s (256 k-points, 2 steps) on 4 vCPUs (Intel Xeon).", "r²SCAN+rVV10 single point with band energies, 2 runs (4 atoms, 50 k-points): 5 s (bands at 3 k-points) and 11 s (bands at 56 k-points) on 4 vCPUs (Intel Xeon).", "r²SCAN+rVV10+SOC single point with band energies (4 atoms, 32 k-points, bands at 9 k-points): 10 s on 4 vCPUs (Intel Xeon).", "r²SCAN+rVV10+SOC single point with band energies (4 atoms, 32 k-points, with a search for the band edges over many further k-points): 6 s on 16 vCPUs (Intel Xeon).", "Together these used 7.0 vCPU-minutes."]}}